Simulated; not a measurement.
{"property": "binding energies and charge levels of a defect pair", "host": "SiGe, ordered as zinc blende (the real alloy is random)", "formula": "SiGe", "space_group": "F-43m", "defect": "a vacancy of Ge next to an interstitial O", "symbol": "v_Ge–O_i", "method": "The defects' values and the gaps are calculated by DFT, and not measured. The main ones are the hybrid HSE06's, with r²SCAN's beside them where those were obtained. The program is the DFT code (and for some runs version 0.2.0), a plane-wave PAW code, at 420 eV, with one mean-value k-point in each supercell. In every functional the cell is held at r²SCAN's lattice, and the host's sites and the distances between them are r²SCAN's. At each charge r²SCAN relaxed many starts in the small cell (sites, bonds made or broken, spins and random moves), and the best of those in the main cell. HSE06 then relaxed the best few at the charges that might be stable, with further starts where a carrier might settle on one atom. In the main cell the lowest states' energies add r²SCAN's change from that k-point to a 2×2×2 mesh. Charged cells have Kumagai and Oba's correction (Phys. Rev. B 89, 195205), by our own code, with the static permittivity. Band edges are the perfect crystal's in the same functional, a hybrid's from a coarse mesh plus r²SCAN's change to a fine one, and they aren't shifted to the measured gap. As a check of the size, r²SCAN's lowest structures were relaxed again in the large cell. There is no spin–orbit coupling, dispersion term or vibrational energy. Each run's spin is collinear and fixed. Open shells with no net spin were tried only on dangling bonds in a covalent crystal, or where some moments had turned over by themselves. Holes on separate anions were mostly tried only with parallel spins, so their net spin is undecided.", "known_error": "Against 60 measured levels of pairs, most of them in Si and none a deep one in an oxide, this method's HSE06 missed by 0.09 eV on average and by at most 0.42, so close levels or spins may be in the wrong order, and 14 of the 60 came out metastable or at or beyond a band's edge. Against 18 measured binding energies HSE06 missed by 0.21 eV on average and by at most 0.74, nearly always binding too strongly. Other functionals' values weren't checked against measurements. Levels in wide-gap oxides and nitrides are probably less sure, since they move with the share of exact exchange. The large cell moved about 95% of r²SCAN's levels and bindings by 0.09 eV or less, though it tends to move a layered host's further. Searching 61 defects again, with three times the random moves, found a lower state in HSE06 for 5 of them, by 0.2 to 0.5 eV, and at 7 of 183 stable charges.", "definitions": "The two parts are nearest neighbours of their kinds of site, and an interstitial lies beside its partner or on an atom beside it. A binding energy is the separate parts' energy less the pair's, so it's positive where they attract. At a fixed charge the parts share it in the cheapest way that their counted states allow, which may leave a hole (h⁺) or an electron (e⁻) to the crystal. At a given Fermi level each has its own stable charge, and electrons come and go at that level. A neutral defect is the lowest of its neutral state and its charged ones with their carriers given to the crystal, at the band's edge or self-trapped. Each charge has the lowest sites, shape and spin that were found for it, so a level may join states on unlike sites. Levels are thermodynamic. Stable charges, structures and unlabelled values are HSE06's. A level at or just beyond an edge is of a localised state, and may lie inside the real gap, above all where HSE06's is too narrow. Another functional's values are for the same charges, from its own valence band, and may lie outside its own gap. They're left out where no such state was obtained in it, or its lowest isn't counted. A state isn't counted if a carrier has over 30% of its weight spread on the far half of the atoms, so shallow, hydrogen-like levels are missing, and such a donor or acceptor shows as charged across the gap. Nor is one in which the host breaks down at an extreme charge, by joining its anions with more holes than the parts bring or by further atoms leaving their sites, though most that have a milder charge's shape do count, as do most pairs with v_O at +2. Such states weren't searched in full. A state's energy is its cell's less the perfect cell's, with its electrons exchanged at the valence band's top and no reservoir for its atoms. Its nearest atoms are in Å from its middle. An atom's moment is the spin in its share of the cell, which can be a neighbour's dangling bond's. A small v is a vacancy.", "notes_with_values_in_HSE06_unless_they_name_another_method": ["Some of these results are doubtful; see the notes after them."], "band_gap_eV": {"HSE06": 1.1, "r2SCAN": 0.77}, "binding_energies": {"at_fixed_charge": [{"reaction": "v_Ge(0) + O_i(0) → v_Ge–O_i(0)", "binding_eV": {"HSE06": 2.57, "r2SCAN": 2.51, "r2SCAN_in_the_large_cell": 2.5}}, {"reaction": "v_Ge(-1) + O_i(0) → v_Ge–O_i(-1)", "binding_eV": {"HSE06": 2.48, "r2SCAN": 2.44, "r2SCAN_in_the_large_cell": 2.4}}, {"reaction": "v_Ge(-2) + O_i(0) → v_Ge–O_i(-2)", "doubt": "Undecided, since in HSE06 it would move by -0.6 eV with the rearranged states that aren't counted.", "binding_eV": {"HSE06": 2.48, "r2SCAN": 2.41, "r2SCAN_in_the_large_cell": 2.39}}], "by_fermi_level_in_HSE06": [{"fermi_level": "the valence band's top", "reaction": "v_Ge(0) + O_i(0) → v_Ge–O_i(0)", "binding_eV": {"HSE06": 2.57}}, {"fermi_level": "mid-gap", "reaction": "v_Ge(-1) + O_i(0) → v_Ge–O_i(0) + e⁻", "doubt": "Undecided, since in HSE06 it would move by -0.3 eV with the rearranged states that aren't counted.", "binding_eV": {"HSE06": 2.54}}, {"fermi_level": "the conduction band's bottom", "reaction": "v_Ge(-3) + O_i(0) → v_Ge–O_i(-2) + e⁻", "doubt": "Undecided, since in HSE06 it would move by -0.5 eV with the rearranged states that aren't counted.", "binding_eV": {"HSE06": 2.41}}], "between_neutral_defects_in_HSE06": {"binding_eV": {"HSE06": 2.57}, "with_their_carriers_in_the_crystal": []}}, "stable_charges_in_HSE06": [0, -1, -2], "charge_transition_levels": [{"transition": "(0/-1)", "above_valence_band_eV": {"HSE06": 0.61, "r2SCAN": 0.41, "r2SCAN_in_the_large_cell": 0.43}, "below_conduction_band_in_HSE06_eV": 0.49}, {"transition": "(-1/-2)", "above_valence_band_eV": {"HSE06": 0.82, "r2SCAN": 0.64, "r2SCAN_in_the_large_cell": 0.63}, "below_conduction_band_in_HSE06_eV": 0.28}], "parts_alone": {"v_Ge": {"stable_charges_in_HSE06": [0, -1, -2, -3], "charge_transition_levels": [{"transition": "(0/-1)", "above_valence_band_eV": {"HSE06": 0.52, "r2SCAN": 0.34, "r2SCAN_in_the_large_cell": 0.33}, "below_conduction_band_in_HSE06_eV": 0.57}, {"transition": "(-1/-2)", "above_valence_band_eV": {"HSE06": 0.81, "r2SCAN": 0.61, "r2SCAN_in_the_large_cell": 0.63}, "below_conduction_band_in_HSE06_eV": 0.28}, {"transition": "(-2/-3)", "above_valence_band_eV": {"HSE06": 1.03}, "below_conduction_band_in_HSE06_eV": 0.06}], "levels_at_or_just_beyond_an_edge_in_HSE06": [{"transition": "(+1/0)", "above_valence_band_eV": {"HSE06": -0.07, "r2SCAN": -0.11, "r2SCAN_in_the_large_cell": -0.06}, "below_conduction_band_in_HSE06_eV": 1.17}]}, "O_i": {"stable_charges_in_HSE06": [0], "charge_transition_levels": []}}, "states": [{"method": "HSE06, with r²SCAN's change to the finer mesh in its energy", "charge": 2, "stable_for_fermi_levels_eV": null, "net_spin_μB": 0, "structure": "One O lies 0.61 Å from a 4-fold site of Ge, with 3 Si at 1.92 to 1.94 Å.", "energy_eV": {"HSE06": 3731.79}, "of_which_Kumagai_Oba_correction_eV": 0.252}, {"method": "HSE06, with r²SCAN's change to the finer mesh in its energy", "charge": 1, "stable_for_fermi_levels_eV": null, "net_spin_μB": 1, "structure": "One O lies 0.92 Å from a 4-fold site of Ge, with 2 Si at 1.69 to 1.70 Å. Its largest moments, in μB, are 0.37 on Si and 0.35 on Si.", "energy_eV": {"HSE06": 3731.101}, "of_which_Kumagai_Oba_correction_eV": 0.034}, {"method": "HSE06, with r²SCAN's change to the finer mesh in its energy", "charge": 0, "stable_for_fermi_levels_eV": [0.0, 0.61], "net_spin_μB": 0, "structure": "One O lies between the sites, with 2 Si at 1.68 Å. A 4-fold site of Ge is empty, 1.15 Å from the O.", "energy_eV": {"HSE06": 3730.912}, "of_which_Kumagai_Oba_correction_eV": 0, "nearest_atoms": ["O -0.57 0.00 0.00", "Si -0.99 -1.15 1.15", "Si -0.98 1.16 -1.16", "Si 2.06 1.08 1.08", "Si 2.06 -1.09 -1.09", "Ge -2.27 -0.03 -2.78", "Ge -2.27 2.78 0.03", "Ge -2.27 -2.78 -0.03", "Ge -2.27 0.03 2.78"], "next_state_found": {"method": "HSE06, with r²SCAN's change to the finer mesh in its energy", "higher_by_eV": {"HSE06": 0.08}, "net_spin_μB": 0, "structure": "One O lies between the sites, with 2 Si at 1.68 Å. A 4-fold site of Ge is empty, 1.06 Å from the O. Its largest moments, in μB, are 0.46 on Si and -0.44 on Si. With opposed moments it may be a broken-symmetry stand-in, in which case the true spin state and the gaps to other spins may differ."}}, {"method": "HSE06, with r²SCAN's change to the finer mesh in its energy", "charge": -1, "stable_for_fermi_levels_eV": [0.61, 0.82], "net_spin_μB": 1, "structure": "One Si lies 0.77 Å from a 4-fold site of Ge, with 1 O at 1.65 Å, 2 Si at 2.37 Å and 1 Ge at 2.70 Å. One O lies between the sites, with 2 Si at 1.65 Å. A 4-fold site of Si is empty, 2.04 Å from the Si and 2.30 Å from the O. Those two atoms are 1.65 Å apart. Its largest moments, in μB, are 0.34 on Ge and 0.11 on Ge.", "energy_eV": {"HSE06": 3731.52}, "of_which_Kumagai_Oba_correction_eV": 0.137, "nearest_atoms": ["Si -0.96 -0.05 -0.04", "O 0.31 -0.77 -0.80", "Si 0.84 -1.90 -1.88", "Ge -0.80 1.86 1.86", "Ge 1.93 -0.35 2.00", "Ge 2.02 2.07 -0.42", "Si -2.17 0.91 -1.84", "Si -2.16 -1.85 0.93", "Ge 2.12 -0.56 -3.36", "Ge 2.12 -3.37 -0.52"], "next_state_found": {"method": "HSE06, with r²SCAN's change to the finer mesh in its energy", "higher_by_eV": {"HSE06": 0.03}, "net_spin_μB": 1, "structure": "One O lies between the sites, with 2 Si at 1.67 Å. A 4-fold site of Ge is empty, 1.21 Å from the O. Its largest moments, in μB, are 0.26 on Si and 0.25 on Si."}}, {"method": "HSE06, with r²SCAN's change to the finer mesh in its energy", "charge": -2, "stable_for_fermi_levels_eV": [0.82, 1.1], "net_spin_μB": 0, "structure": "One Si lies 0.78 Å from a 4-fold site of Ge, with 1 O at 1.64 Å, 2 Si at 2.37 Å and 1 Ge at 2.66 Å. One O lies between the sites, with 2 Si at 1.64 Å. A 4-fold site of Si is empty, 2.00 Å from the Si and 2.33 Å from the O. Those two atoms are 1.64 Å apart.", "energy_eV": {"HSE06": 3732.337}, "of_which_Kumagai_Oba_correction_eV": 0.441, "nearest_atoms": ["Si -0.94 -0.03 -0.03", "O 0.29 -0.80 -0.80", "Si 0.84 -1.89 -1.90", "Ge -0.78 1.84 1.86", "Ge 1.83 -0.36 2.03", "Ge 1.84 2.03 -0.37", "Si -2.15 -1.83 0.93", "Si -2.15 0.93 -1.83", "Ge 2.12 -3.35 -0.53", "Ge 2.13 -0.52 -3.36"], "next_state_found": {"method": "HSE06, with r²SCAN's change to the finer mesh in its energy", "higher_by_eV": {"HSE06": 0.3}, "net_spin_μB": 0, "structure": "One O lies between the sites, with 2 Si at 1.65 to 1.66 Å. A 4-fold site of Ge is empty, 1.31 Å from the O."}}, {"method": "HSE06, with r²SCAN's change to the finer mesh in its energy", "charge": -3, "stable_for_fermi_levels_eV": null, "net_spin_μB": 1, "structure": "One O lies between the sites, with 2 Si at 1.63 to 1.65 Å. One Si lies 0.72 Å from a 4-fold site of Ge, with 1 O at 1.65 Å, 2 Si at 2.35 to 2.36 Å and 1 Ge at 2.71 Å. A 4-fold site of Si is empty, 2.39 Å from the O and 2.07 Å from the Si. Those two atoms are 1.65 Å apart. Its largest moments, in μB, are 0.15 on Si and 0.13 on Ge.", "energy_eV": {"HSE06": 3733.814}, "of_which_Kumagai_Oba_correction_eV": 0.899}], "search": {"charges_tried": [-4, -3, -2, -1, 0, 1, 2], "r2SCAN_relaxations_in_the_small_cell": 473, "r2SCAN_relaxations_in_the_main_cell": 60, "HSE06_relaxations": 21}, "host_crystal": {"lattice": "relaxed in r²SCAN", "primitive_cell_Å": ["2.7725 -2.7725 0.0000", "-2.7725 0.0000 -2.7724", "2.7725 2.7725 0.0000"], "atoms_Å": ["Ge 2.7725 2.7725 0.0000", "Si 1.3863 -1.3863 -1.3862"], "static_permittivity_in_r2SCAN_xx_yy_zz": [13.0, 13.0, 13.0], "supercells": {"small": {"atoms": 64, "nearest_image_Å": 11.1}, "main": {"atoms": 216, "nearest_image_Å": 16.6, "matrix": [[3, 6, 3], [3, 0, 3], [3, 0, -3]], "k_point": [0.23, -0.23, -0.25]}, "large": {"atoms": 512, "nearest_image_Å": 22.2}}}, "notes_on_the_results": {"notes_with_values_in_HSE06_unless_they_name_another_method": ["v_Ge–O_i(-1) has more of the host's atoms off their sites than at 0, so its further carriers may be held by the rearranged host as much as by the defect.", "v_Ge–O_i(-2) is metastable: in r²SCAN the same atoms are 0.18 eV lower as another defect, which isn't counted and wasn't itself searched. There: One Si lies 0.34 Å from a 4-fold site of Ge, with 1 O at 1.67 Å and 3 Si at 2.36 to 2.47 Å. One Si lies 0.35 Å from a 4-fold site of Ge, with 1 O at 1.67 Å, 2 Si at 2.35 to 2.47 Å and 1 Ge at 2.38 Å. One O lies between the sites, with 2 Si at 1.67 Å. One Ge lies on a 4-fold site of Si, with 1 Si at 2.38 Å and 3 Ge at 2.44 to 2.45 Å. A 4-fold site of Si is empty, 2.25 Å from the Si, 2.23 Å from the Si and 1.26 Å from the O.", "v_Ge–O_i(-2) has more of the host's atoms off their sites than at 0, so its further carriers may be held by the rearranged host as much as by the defect.", "In r²SCAN, at some Fermi levels, the atoms of v_Ge–O_i are lower as another defect of charge -2, which isn't counted. There: One Si lies 0.34 Å from a 4-fold site of Ge, with 1 O at 1.67 Å and 3 Si at 2.36 to 2.47 Å. One Si lies 0.35 Å from a 4-fold site of Ge, with 1 O at 1.67 Å, 2 Si at 2.35 to 2.47 Å and 1 Ge at 2.38 Å. One O lies between the sites, with 2 Si at 1.67 Å. One Ge lies on a 4-fold site of Si, with 1 Si at 2.38 Å and 3 Ge at 2.44 to 2.45 Å. A 4-fold site of Si is empty, 2.25 Å from the Si, 2.23 Å from the Si and 1.26 Å from the O.", "v_Ge(+1) is metastable: in r²SCAN the same atoms are 0.64 eV lower as another defect, which isn't counted and wasn't itself searched. There: One Si lies on a 4-fold site of Ge, with 3 Si at 2.35 Å. A 4-fold site of Si is empty, 2.45 Å from the Si. Its largest moments, in μB, are 0.56 on Si.", "v_Ge(0) is metastable: in r²SCAN the same atoms are 0.52 eV lower as another defect, which isn't counted and wasn't itself searched. There: One Si lies on a 4-fold site of Ge, with 3 Si at 2.36 to 2.41 Å. A 4-fold site of Si is empty, 2.23 Å from the Si.", "v_Ge(-1) is metastable: in r²SCAN the same atoms are 0.57 eV lower as another defect, which isn't counted and wasn't itself searched. There: One Si lies on a 4-fold site of Ge, with 3 Si at 2.35 to 2.37 Å. A 4-fold site of Si is empty, 2.33 Å from the Si. Its largest moments, in μB, are 0.43 on Si, 0.31 on Ge and -0.29 on Ge.", "v_Ge(-1) has another spin within 0.1 eV, so its spin is undecided.", "v_Ge(-2) is metastable: in r²SCAN the same atoms are 0.67 eV lower as another defect, which isn't counted and wasn't itself searched. There: One Si lies on a 4-fold site of Ge, with 3 Si at 2.36 Å. A 4-fold site of Si is empty, 2.29 Å from the Si. Its largest moments, in μB, are 0.44 on Si, 0.25 on Ge and 0.25 on Ge.", "v_Ge(-2) is metastable: in HSE06 the same atoms are 0.58 eV lower as another defect, which isn't counted and wasn't itself searched. There: One Si lies 0.77 Å from a 4-fold site of Ge, with 3 Si at 2.47 to 2.51 Å and 3 Ge at 2.91 to 3.02 Å. A 4-fold site of Si is empty, 1.63 Å from the Si.", "v_Ge(-3) is metastable: in r²SCAN the same atoms are 1.57 eV lower as another defect, which isn't counted and wasn't itself searched. There: One Si lies on a 4-fold site of Ge, with 3 Si at 2.36 to 2.37 Å. A 4-fold site of Si is empty, 2.21 Å from the Si. Its largest moments, in μB, are 0.39 on Si."]}, "run_times": ["search of many r²SCAN relaxations, four at a time, in the small cell, 14 runs (63 to 65 atoms): 130 to 2,127 s each on 16 vCPUs (AMD EPYC, Intel Xeon).", "r²SCAN relaxation, in the main cell, 61 runs: 5 to 14 s each on one H100.", "HSE06 band edges, in the primitive cell (2 atoms): 12 s on 32 vCPUs (AMD EPYC).", "r²SCAN band edges, in the primitive cell, 2 runs (2 atoms): 7 to 19 s each on 32 vCPUs (AMD EPYC).", "HSE06 relaxation, in the main cell, 22 runs: 10 to 40 s each on one H100.", "r²SCAN single point, in the main cell on 2×2×2 k-points, 26 runs: 7 to 15 s each on one H100.", "r²SCAN single point, in the main cell, 11 runs: 4 to 6 s each on one H100.", "r²SCAN relaxation, in the large cell, 5 runs: 13 to 31 s each on one H100."]}